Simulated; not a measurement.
{"formula": "Rb(HF)(H2PO4)", "space_group": "Pna2_1", "property": "shifts of the vibrations at Γ with pressure", "method": {"name": "harmonic modes at Γ, from force constants by perturbation theory in r²SCAN, in cells with 2% less and more volume, with the shape and atoms relaxed", "program": "The DFT code, with our own scripts for the modes and their slopes", "known_error": "In our tests on 14 insulators without moments, half of 62 measured slopes, all under 10 cm⁻¹ per GPa, were met within 0.4, and nine in ten within 1.1."}, "notes": ["A Grüneisen parameter is −d ln ν/d ln V, and a slope is that times the frequency over the bulk modulus, both at zero pressure and 0 K.", "Under 50 cm⁻¹ neither a Grüneisen parameter nor a slope counts as a value, since a small error in the forces can change them much.", "In our tests, two codes' Grüneisen parameters differed by up to 0.15 for lines above 170 cm⁻¹, and mostly by up to 0.4 for those from 90 to 150, and none under 90 was compared. For a line near 90 cm⁻¹ that pressure softens fast, they were −5.9 and −4.4.", "Polar modes are taken at their transverse frequencies.", "The remaining notes are on the crystal's structure and ground state.", "The gap in r²SCAN is typically 20 to 30% too narrow, by our tests."], "caution": "Some of these results are doubtful; see the notes after them.", "structure": {"cell": {"a": 9.032, "b": 4.628, "c": 11.954}, "sites": [["Rb", "4a", 0.1544, 0.1307, 0], ["H", "4a", 0.1025, 0.8644, 0.2923], ["H", "4a", 0.1027, 0.2493, 0.595], ["H", "4a", 0.214, 0.6801, 0.7909], ["P", "4a", 0.0222, 0.4221, 0.2552], ["O", "4a", 0.0249, 0.4695, 0.6421], ["O", "4a", 0.0988, 0.6645, 0.3273], ["O", "4a", 0.1135, 0.673, 0.8292], ["O", "4a", 0.1287, 0.1684, 0.2474], ["F", "4a", 0.1579, 0.0996, 0.5492]], "relaxed_in": "r²SCAN", "starting_structure": "a measured one from the Crystallography Open Database"}, "values": {"highest_mode_slope_cm-1_per_GPa": -35.4, "highest_mode_gruneisen_parameter": -0.31, "least_gruneisen_parameter_of_modes_from_50_cm-1": -0.61, "modes": [{"frequency_cm-1": 31, "symmetry": "A1", "allowed_in": "Raman and infrared", "gruneisen_parameter": null, "slope_cm-1_per_GPa": null, "kinetic_energy_and_motion": "Rb 41%, O 28%, F 16%"}, {"frequency_cm-1": 32, "symmetry": "A2", "allowed_in": "Raman", "gruneisen_parameter": null, "slope_cm-1_per_GPa": null, "kinetic_energy_and_motion": "Rb 68%, O 16%"}, {"frequency_cm-1": 38, "symmetry": "B2", "allowed_in": "Raman and infrared", "gruneisen_parameter": null, "slope_cm-1_per_GPa": null, "kinetic_energy_and_motion": "Rb 35%, F 32%, O 27%"}, {"frequency_cm-1": 45, "symmetry": "B1", "allowed_in": "Raman and infrared", "gruneisen_parameter": null, "slope_cm-1_per_GPa": null, "kinetic_energy_and_motion": "Rb 52%, F 44%"}, {"frequency_cm-1": 47, "symmetry": "A1", "allowed_in": "Raman and infrared", "gruneisen_parameter": null, "slope_cm-1_per_GPa": null, "kinetic_energy_and_motion": "Rb 67%, F 17%"}, {"frequency_cm-1": 50, "symmetry": "A1", "allowed_in": "Raman and infrared", "gruneisen_parameter": null, "slope_cm-1_per_GPa": null, "kinetic_energy_and_motion": "O 38%, Rb 30%, P 18%; shifts H₂PO₄ groups"}, {"frequency_cm-1": 51, "symmetry": "B2", "allowed_in": "Raman and infrared", "gruneisen_parameter": 0.2, "slope_cm-1_per_GPa": 0.4, "kinetic_energy_and_motion": "F 45%, Rb 39%"}, {"frequency_cm-1": 52, "symmetry": "A2", "allowed_in": "Raman", "gruneisen_parameter": 1.8, "slope_cm-1_per_GPa": 3.6, "kinetic_energy_and_motion": "F 56%, Rb 21%, O 17%; shifts HF groups"}, {"frequency_cm-1": 55, "symmetry": "B1", "allowed_in": "Raman and infrared", "gruneisen_parameter": 2.2, "slope_cm-1_per_GPa": 4.8, "kinetic_energy_and_motion": "O 48%, P 23%, Rb 18%; shifts H₂PO₄ groups"}, {"frequency_cm-1": 58, "symmetry": "A2", "allowed_in": "Raman", "gruneisen_parameter": 2.2, "slope_cm-1_per_GPa": 5.1, "kinetic_energy_and_motion": "O 41%, F 28%, P 20%; shifts H₂PO₄ groups"}, {"frequency_cm-1": 61, "symmetry": "B2", "allowed_in": "Raman and infrared", "gruneisen_parameter": 2.1, "slope_cm-1_per_GPa": 5.1, "kinetic_energy_and_motion": "Rb 43%, F 27%, O 20%"}, {"frequency_cm-1": 63, "symmetry": "A2", "allowed_in": "Raman", "gruneisen_parameter": 1.0, "slope_cm-1_per_GPa": 2.4, "kinetic_energy_and_motion": "O 39%, Rb 36%, P 18%; shifts H₂PO₄ groups"}, {"frequency_cm-1": 66, "symmetry": "A1", "allowed_in": "Raman and infrared", "gruneisen_parameter": 1.3, "slope_cm-1_per_GPa": 3.4, "kinetic_energy_and_motion": "F 47%, O 29%"}, {"frequency_cm-1": 70, "symmetry": "B1", "allowed_in": "Raman and infrared", "gruneisen_parameter": 2.5, "slope_cm-1_per_GPa": 7.0, "kinetic_energy_and_motion": "F 31%, Rb 28%, O 26%"}, {"frequency_cm-1": 75, "symmetry": "B1", "allowed_in": "Raman and infrared", "gruneisen_parameter": 1.8, "slope_cm-1_per_GPa": 5.4, "kinetic_energy_and_motion": "Rb 48%, O 25%, F 16%"}, {"frequency_cm-1": 77, "symmetry": "A2", "allowed_in": "Raman", "gruneisen_parameter": 1.9, "slope_cm-1_per_GPa": 5.7, "kinetic_energy_and_motion": "Rb 86%"}, {"frequency_cm-1": 83, "symmetry": "A1", "allowed_in": "Raman and infrared", "gruneisen_parameter": 2.2, "slope_cm-1_per_GPa": 7.1, "kinetic_energy_and_motion": "Rb 34%, O 29%, F 23%"}, {"frequency_cm-1": 91, "symmetry": "B2", "allowed_in": "Raman and infrared", "gruneisen_parameter": 2.5, "slope_cm-1_per_GPa": 8.8, "kinetic_energy_and_motion": "O 44%, Rb 34%"}, {"frequency_cm-1": 93, "symmetry": "B1", "allowed_in": "Raman and infrared", "gruneisen_parameter": 2.5, "slope_cm-1_per_GPa": 9.3, "kinetic_energy_and_motion": "O 50%, P 25%; shifts H₂PO₄ groups"}, {"frequency_cm-1": 93, "symmetry": "A2", "allowed_in": "Raman", "gruneisen_parameter": 1.4, "slope_cm-1_per_GPa": 5.2, "kinetic_energy_and_motion": "O 80%"}, {"frequency_cm-1": 94, "symmetry": "A1", "allowed_in": "Raman and infrared", "gruneisen_parameter": 2.5, "slope_cm-1_per_GPa": 9.5, "kinetic_energy_and_motion": "F 75%; shifts HF groups"}, {"frequency_cm-1": 95, "symmetry": "B2", "allowed_in": "Raman and infrared", "gruneisen_parameter": 1.6, "slope_cm-1_per_GPa": 6.1, "kinetic_energy_and_motion": "O 44%, Rb 26%, F 24%"}, {"frequency_cm-1": 97, "symmetry": "B1", "allowed_in": "Raman and infrared", "gruneisen_parameter": 2.8, "slope_cm-1_per_GPa": 10.5, "kinetic_energy_and_motion": "F 76%, Rb 16%; shifts HF groups"}, {"frequency_cm-1": 98, "symmetry": "A2", "allowed_in": "Raman", "gruneisen_parameter": 2.1, "slope_cm-1_per_GPa": 8.3, "kinetic_energy_and_motion": "O 37%, F 32%, Rb 28%"}, {"frequency_cm-1": 100, "symmetry": "B2", "allowed_in": "Raman and infrared", "gruneisen_parameter": 1.5, "slope_cm-1_per_GPa": 6.0, "kinetic_energy_and_motion": "F 41%, O 40%, Rb 18%"}, {"frequency_cm-1": 103, "symmetry": "A2", "allowed_in": "Raman", "gruneisen_parameter": 2.4, "slope_cm-1_per_GPa": 9.7, "kinetic_energy_and_motion": "F 60%, O 29%; shifts HF groups"}, {"frequency_cm-1": 108, "symmetry": "B2", "allowed_in": "Raman and infrared", "gruneisen_parameter": 3.5, "slope_cm-1_per_GPa": 14.8, "kinetic_energy_and_motion": "Rb 60%, O 29%"}, {"frequency_cm-1": 109, "symmetry": "B1", "allowed_in": "Raman and infrared", "gruneisen_parameter": 1.4, "slope_cm-1_per_GPa": 6.3, "kinetic_energy_and_motion": "O 78%; turns H₂PO₄ groups"}, {"frequency_cm-1": 110, "symmetry": "A1", "allowed_in": "Raman and infrared", "gruneisen_parameter": 1.9, "slope_cm-1_per_GPa": 8.3, "kinetic_energy_and_motion": "O 78%; turns H₂PO₄ groups"}, {"frequency_cm-1": 116, "symmetry": "B1", "allowed_in": "Raman and infrared", "gruneisen_parameter": 1.9, "slope_cm-1_per_GPa": 8.9, "kinetic_energy_and_motion": "Rb 70%, O 23%"}, {"frequency_cm-1": 121, "symmetry": "A1", "allowed_in": "Raman and infrared", "gruneisen_parameter": 3.2, "slope_cm-1_per_GPa": 15.2, "kinetic_energy_and_motion": "Rb 48%, O 40%"}, {"frequency_cm-1": 125, "symmetry": "A2", "allowed_in": "Raman", "gruneisen_parameter": 2.2, "slope_cm-1_per_GPa": 10.9, "kinetic_energy_and_motion": "O 50%, Rb 34%"}, {"frequency_cm-1": 125, "symmetry": "B2", "allowed_in": "Raman and infrared", "gruneisen_parameter": 1.5, "slope_cm-1_per_GPa": 7.4, "kinetic_energy_and_motion": "O 61%, F 19%, P 16%"}, {"frequency_cm-1": 136, "symmetry": "A1", "allowed_in": "Raman and infrared", "gruneisen_parameter": 0.7, "slope_cm-1_per_GPa": 3.5, "kinetic_energy_and_motion": "O 91%; turns H₂PO₄ groups"}, {"frequency_cm-1": 137, "symmetry": "B1", "allowed_in": "Raman and infrared", "gruneisen_parameter": 0.7, "slope_cm-1_per_GPa": 4.0, "kinetic_energy_and_motion": "O 94%; turns H₂PO₄ groups"}, {"frequency_cm-1": 161, "symmetry": "B2", "allowed_in": "Raman and infrared", "gruneisen_parameter": 1.2, "slope_cm-1_per_GPa": 7.5, "kinetic_energy_and_motion": "O 84%; turns H₂PO₄ groups"}, {"frequency_cm-1": 164, "symmetry": "A2", "allowed_in": "Raman", "gruneisen_parameter": 1.3, "slope_cm-1_per_GPa": 8.6, "kinetic_energy_and_motion": "O 82%; turns H₂PO₄ groups"}, {"frequency_cm-1": 182, "symmetry": "A1", "allowed_in": "Raman and infrared", "gruneisen_parameter": 1.28, "slope_cm-1_per_GPa": 9.2, "kinetic_energy_and_motion": "O 76%, F 19%; turns H₂PO₄ groups"}, {"frequency_cm-1": 183, "symmetry": "B1", "allowed_in": "Raman and infrared", "gruneisen_parameter": 1.29, "slope_cm-1_per_GPa": 9.3, "kinetic_energy_and_motion": "O 75%, F 19%; turns H₂PO₄ groups"}, {"frequency_cm-1": 256, "symmetry": "A2", "allowed_in": "Raman", "gruneisen_parameter": 0.84, "slope_cm-1_per_GPa": 8.5, "kinetic_energy_and_motion": "O 63%, P 18%, F 16%"}, {"frequency_cm-1": 257, "symmetry": "B2", "allowed_in": "Raman and infrared", "gruneisen_parameter": 0.91, "slope_cm-1_per_GPa": 9.2, "kinetic_energy_and_motion": "O 65%, P 19%"}, {"frequency_cm-1": 317, "symmetry": "B2", "allowed_in": "Raman and infrared", "gruneisen_parameter": 0.48, "slope_cm-1_per_GPa": 6.0, "kinetic_energy_and_motion": "O 72%, F 23%; bends H₂PO₄ groups"}, {"frequency_cm-1": 321, "symmetry": "A2", "allowed_in": "Raman", "gruneisen_parameter": 0.52, "slope_cm-1_per_GPa": 6.5, "kinetic_energy_and_motion": "O 72%, F 22%; bends H₂PO₄ groups"}, {"frequency_cm-1": 334, "symmetry": "A1", "allowed_in": "Raman and infrared", "gruneisen_parameter": 0.83, "slope_cm-1_per_GPa": 11.0, "kinetic_energy_and_motion": "O 63%, F 34%"}, {"frequency_cm-1": 342, "symmetry": "B1", "allowed_in": "Raman and infrared", "gruneisen_parameter": 0.82, "slope_cm-1_per_GPa": 11.1, "kinetic_energy_and_motion": "O 71%, F 26%"}, {"frequency_cm-1": 375, "symmetry": "A1", "allowed_in": "Raman and infrared", "gruneisen_parameter": 0.43, "slope_cm-1_per_GPa": 6.3, "kinetic_energy_and_motion": "O 70%, F 18%; bends H₂PO₄ groups"}, {"frequency_cm-1": 379, "symmetry": "B1", "allowed_in": "Raman and infrared", "gruneisen_parameter": 0.45, "slope_cm-1_per_GPa": 6.7, "kinetic_energy_and_motion": "O 63%, F 26%; bends H₂PO₄ groups"}, {"frequency_cm-1": 387, "symmetry": "A2", "allowed_in": "Raman", "gruneisen_parameter": 0.69, "slope_cm-1_per_GPa": 10.6, "kinetic_energy_and_motion": "O 66%, F 23%"}, {"frequency_cm-1": 388, "symmetry": "B2", "allowed_in": "Raman and infrared", "gruneisen_parameter": 0.55, "slope_cm-1_per_GPa": 8.5, "kinetic_energy_and_motion": "O 66%, F 22%; bends H₂PO₄ groups"}, {"frequency_cm-1": 396, "symmetry": "A2", "allowed_in": "Raman", "gruneisen_parameter": 0.34, "slope_cm-1_per_GPa": 5.3, "kinetic_energy_and_motion": "O 93%; bends H₂PO₄ groups"}, {"frequency_cm-1": 396, "symmetry": "B2", "allowed_in": "Raman and infrared", "gruneisen_parameter": 0.49, "slope_cm-1_per_GPa": 7.6, "kinetic_energy_and_motion": "O 91%; bends H₂PO₄ groups"}, {"frequency_cm-1": 415, "symmetry": "A1", "allowed_in": "Raman and infrared", "gruneisen_parameter": 0.4, "slope_cm-1_per_GPa": 6.6, "kinetic_energy_and_motion": "O 94%; bends H₂PO₄ groups"}, {"frequency_cm-1": 416, "symmetry": "B1", "allowed_in": "Raman and infrared", "gruneisen_parameter": 0.4, "slope_cm-1_per_GPa": 6.6, "kinetic_energy_and_motion": "O 94%; bends H₂PO₄ groups"}, {"frequency_cm-1": 491, "symmetry": "A1", "allowed_in": "Raman and infrared", "gruneisen_parameter": 0.07, "slope_cm-1_per_GPa": 1.3, "kinetic_energy_and_motion": "O 69%, P 27%; bends H₂PO₄ groups"}, {"frequency_cm-1": 491, "symmetry": "B1", "allowed_in": "Raman and infrared", "gruneisen_parameter": 0.07, "slope_cm-1_per_GPa": 1.3, "kinetic_energy_and_motion": "O 69%, P 27%; bends H₂PO₄ groups"}, {"frequency_cm-1": 505, "symmetry": "A2", "allowed_in": "Raman", "gruneisen_parameter": 0.1, "slope_cm-1_per_GPa": 2.0, "kinetic_energy_and_motion": "O 71%, P 23%; bends H₂PO₄ groups"}, {"frequency_cm-1": 505, "symmetry": "B2", "allowed_in": "Raman and infrared", "gruneisen_parameter": 0.1, "slope_cm-1_per_GPa": 2.0, "kinetic_energy_and_motion": "O 71%, P 23%; bends H₂PO₄ groups"}, {"frequency_cm-1": 532, "symmetry": "A1", "allowed_in": "Raman and infrared", "gruneisen_parameter": 0.28, "slope_cm-1_per_GPa": 5.8, "kinetic_energy_and_motion": "O 75%, P 19%; bends H₂PO₄ groups"}, {"frequency_cm-1": 533, "symmetry": "B1", "allowed_in": "Raman and infrared", "gruneisen_parameter": 0.28, "slope_cm-1_per_GPa": 5.8, "kinetic_energy_and_motion": "O 75%, P 19%; bends H₂PO₄ groups"}, {"frequency_cm-1": 536, "symmetry": "A2", "allowed_in": "Raman", "gruneisen_parameter": 0.2, "slope_cm-1_per_GPa": 4.3, "kinetic_energy_and_motion": "O 76%, P 19%; bends H₂PO₄ groups"}, {"frequency_cm-1": 539, "symmetry": "B2", "allowed_in": "Raman and infrared", "gruneisen_parameter": 0.2, "slope_cm-1_per_GPa": 4.3, "kinetic_energy_and_motion": "O 77%, P 18%; bends H₂PO₄ groups"}, {"frequency_cm-1": 548, "symmetry": "B1", "allowed_in": "Raman and infrared", "gruneisen_parameter": 0.18, "slope_cm-1_per_GPa": 3.9, "kinetic_energy_and_motion": "O 65%, P 23%; bends H₂PO₄ groups"}, {"frequency_cm-1": 549, "symmetry": "A1", "allowed_in": "Raman and infrared", "gruneisen_parameter": 0.19, "slope_cm-1_per_GPa": 4.0, "kinetic_energy_and_motion": "O 63%, P 25%; bends H₂PO₄ groups"}, {"frequency_cm-1": 566, "symmetry": "B2", "allowed_in": "Raman and infrared", "gruneisen_parameter": 0.26, "slope_cm-1_per_GPa": 5.8, "kinetic_energy_and_motion": "O 68%, P 22%; bends H₂PO₄ groups"}, {"frequency_cm-1": 567, "symmetry": "A2", "allowed_in": "Raman", "gruneisen_parameter": 0.25, "slope_cm-1_per_GPa": 5.6, "kinetic_energy_and_motion": "O 66%, P 23%; bends H₂PO₄ groups"}, {"frequency_cm-1": 877, "symmetry": "B2", "allowed_in": "Raman and infrared", "gruneisen_parameter": 0.4, "slope_cm-1_per_GPa": 13.9, "kinetic_energy_and_motion": "H 86%; bends H₂PO₄ groups"}, {"frequency_cm-1": 881, "symmetry": "A2", "allowed_in": "Raman", "gruneisen_parameter": 0.41, "slope_cm-1_per_GPa": 14.3, "kinetic_energy_and_motion": "H 86%; bends H₂PO₄ groups"}, {"frequency_cm-1": 896, "symmetry": "A1", "allowed_in": "Raman and infrared", "gruneisen_parameter": 0.26, "slope_cm-1_per_GPa": 9.3, "kinetic_energy_and_motion": "H 90%; bends H₂PO₄ groups"}, {"frequency_cm-1": 896, "symmetry": "B1", "allowed_in": "Raman and infrared", "gruneisen_parameter": 0.26, "slope_cm-1_per_GPa": 9.3, "kinetic_energy_and_motion": "H 89%; bends H₂PO₄ groups"}, {"frequency_cm-1": 909, "symmetry": "A2", "allowed_in": "Raman", "gruneisen_parameter": 0.29, "slope_cm-1_per_GPa": 10.4, "kinetic_energy_and_motion": "O 84%; stretches P–O symmetrically"}, {"frequency_cm-1": 910, "symmetry": "B2", "allowed_in": "Raman and infrared", "gruneisen_parameter": 0.29, "slope_cm-1_per_GPa": 10.4, "kinetic_energy_and_motion": "O 85%; stretches P–O symmetrically"}, {"frequency_cm-1": 929, "symmetry": "A1", "allowed_in": "Raman and infrared", "gruneisen_parameter": 0.36, "slope_cm-1_per_GPa": 13.0, "kinetic_energy_and_motion": "O 81%; stretches P–O symmetrically"}, {"frequency_cm-1": 936, "symmetry": "B1", "allowed_in": "Raman and infrared", "gruneisen_parameter": 0.42, "slope_cm-1_per_GPa": 15.6, "kinetic_energy_and_motion": "O 61%, H 32%; stretches P–O"}, {"frequency_cm-1": 939, "symmetry": "A1", "allowed_in": "Raman and infrared", "gruneisen_parameter": 0.4, "slope_cm-1_per_GPa": 15.0, "kinetic_energy_and_motion": "H 45%, O 36%, P 18%"}, {"frequency_cm-1": 940, "symmetry": "B1", "allowed_in": "Raman and infrared", "gruneisen_parameter": 0.33, "slope_cm-1_per_GPa": 12.2, "kinetic_energy_and_motion": "O 59%, H 25%, P 15%; stretches P–O"}, {"frequency_cm-1": 960, "symmetry": "B2", "allowed_in": "Raman and infrared", "gruneisen_parameter": 0.18, "slope_cm-1_per_GPa": 6.8, "kinetic_energy_and_motion": "O 51%, P 37%; stretches P–O antisymmetrically"}, {"frequency_cm-1": 960, "symmetry": "A2", "allowed_in": "Raman", "gruneisen_parameter": 0.2, "slope_cm-1_per_GPa": 7.4, "kinetic_energy_and_motion": "O 53%, P 37%; stretches P–O"}, {"frequency_cm-1": 976, "symmetry": "A1", "allowed_in": "Raman and infrared", "gruneisen_parameter": 0.33, "slope_cm-1_per_GPa": 12.8, "kinetic_energy_and_motion": "O 40%, H 32%, P 28%; stretches P–O"}, {"frequency_cm-1": 978, "symmetry": "B1", "allowed_in": "Raman and infrared", "gruneisen_parameter": 0.35, "slope_cm-1_per_GPa": 13.6, "kinetic_energy_and_motion": "O 38%, H 34%, P 28%; stretches P–O antisymmetrically"}, {"frequency_cm-1": 979, "symmetry": "A2", "allowed_in": "Raman", "gruneisen_parameter": 0.48, "slope_cm-1_per_GPa": 18.6, "kinetic_energy_and_motion": "H 87%; bends H₂PO₄ groups"}, {"frequency_cm-1": 980, "symmetry": "B2", "allowed_in": "Raman and infrared", "gruneisen_parameter": 0.48, "slope_cm-1_per_GPa": 18.6, "kinetic_energy_and_motion": "H 86%; bends H₂PO₄ groups"}, {"frequency_cm-1": 1003, "symmetry": "A1", "allowed_in": "Raman and infrared", "gruneisen_parameter": 0.12, "slope_cm-1_per_GPa": 4.8, "kinetic_energy_and_motion": "O 54%, P 23%, H 23%; stretches P–O"}, {"frequency_cm-1": 1008, "symmetry": "B1", "allowed_in": "Raman and infrared", "gruneisen_parameter": 0.1, "slope_cm-1_per_GPa": 3.9, "kinetic_energy_and_motion": "O 53%, P 27%, H 20%; stretches P–O"}, {"frequency_cm-1": 1065, "symmetry": "B2", "allowed_in": "Raman and infrared", "gruneisen_parameter": 0.11, "slope_cm-1_per_GPa": 4.5, "kinetic_energy_and_motion": "H 49%, O 33%, P 17%"}, {"frequency_cm-1": 1071, "symmetry": "A2", "allowed_in": "Raman", "gruneisen_parameter": 0.1, "slope_cm-1_per_GPa": 4.3, "kinetic_energy_and_motion": "H 40%, O 39%, P 21%; stretches P–O"}, {"frequency_cm-1": 1077, "symmetry": "A1", "allowed_in": "Raman and infrared", "gruneisen_parameter": 0.11, "slope_cm-1_per_GPa": 4.6, "kinetic_energy_and_motion": "H 95%; turns HF groups"}, {"frequency_cm-1": 1081, "symmetry": "A2", "allowed_in": "Raman", "gruneisen_parameter": 0.12, "slope_cm-1_per_GPa": 5.0, "kinetic_energy_and_motion": "H 62%, O 25%; turns HF groups"}, {"frequency_cm-1": 1081, "symmetry": "B1", "allowed_in": "Raman and infrared", "gruneisen_parameter": 0.13, "slope_cm-1_per_GPa": 5.4, "kinetic_energy_and_motion": "H 96%; turns HF groups"}, {"frequency_cm-1": 1090, "symmetry": "B2", "allowed_in": "Raman and infrared", "gruneisen_parameter": 0.1, "slope_cm-1_per_GPa": 4.4, "kinetic_energy_and_motion": "H 66%, O 21%; turns HF groups"}, {"frequency_cm-1": 1107, "symmetry": "B1", "allowed_in": "Raman and infrared", "gruneisen_parameter": 0.08, "slope_cm-1_per_GPa": 3.7, "kinetic_energy_and_motion": "H 97%; turns HF groups"}, {"frequency_cm-1": 1108, "symmetry": "A1", "allowed_in": "Raman and infrared", "gruneisen_parameter": 0.08, "slope_cm-1_per_GPa": 3.7, "kinetic_energy_and_motion": "H 97%; turns HF groups"}, {"frequency_cm-1": 1115, "symmetry": "A2", "allowed_in": "Raman", "gruneisen_parameter": 0.11, "slope_cm-1_per_GPa": 4.8, "kinetic_energy_and_motion": "H 95%; turns HF groups"}, {"frequency_cm-1": 1117, "symmetry": "B2", "allowed_in": "Raman and infrared", "gruneisen_parameter": 0.13, "slope_cm-1_per_GPa": 5.7, "kinetic_energy_and_motion": "H 82%; turns HF groups"}, {"frequency_cm-1": 1137, "symmetry": "A1", "allowed_in": "Raman and infrared", "gruneisen_parameter": 0.11, "slope_cm-1_per_GPa": 5.1, "kinetic_energy_and_motion": "O 55%, P 33%; stretches P–O"}, {"frequency_cm-1": 1137, "symmetry": "A2", "allowed_in": "Raman", "gruneisen_parameter": 0.1, "slope_cm-1_per_GPa": 4.5, "kinetic_energy_and_motion": "O 51%, P 34%, H 15%; stretches P–O"}, {"frequency_cm-1": 1150, "symmetry": "B2", "allowed_in": "Raman and infrared", "gruneisen_parameter": 0.13, "slope_cm-1_per_GPa": 5.7, "kinetic_energy_and_motion": "O 48%, P 33%, H 18%; stretches P–O antisymmetrically"}, {"frequency_cm-1": 1170, "symmetry": "B1", "allowed_in": "Raman and infrared", "gruneisen_parameter": 0.15, "slope_cm-1_per_GPa": 6.7, "kinetic_energy_and_motion": "O 47%, P 27%, H 26%; stretches P–O"}, {"frequency_cm-1": 1228, "symmetry": "A1", "allowed_in": "Raman and infrared", "gruneisen_parameter": 0.17, "slope_cm-1_per_GPa": 8.1, "kinetic_energy_and_motion": "H 93%; bends H₂PO₄ groups"}, {"frequency_cm-1": 1229, "symmetry": "B1", "allowed_in": "Raman and infrared", "gruneisen_parameter": 0.17, "slope_cm-1_per_GPa": 8.3, "kinetic_energy_and_motion": "H 93%; bends H₂PO₄ groups"}, {"frequency_cm-1": 1248, "symmetry": "B2", "allowed_in": "Raman and infrared", "gruneisen_parameter": 0.11, "slope_cm-1_per_GPa": 5.2, "kinetic_energy_and_motion": "H 93%; bends H₂PO₄ groups"}, {"frequency_cm-1": 1253, "symmetry": "A2", "allowed_in": "Raman", "gruneisen_parameter": 0.2, "slope_cm-1_per_GPa": 10.0, "kinetic_energy_and_motion": "H 93%; bends H₂PO₄ groups"}, {"frequency_cm-1": 1257, "symmetry": "A2", "allowed_in": "Raman", "gruneisen_parameter": 0.13, "slope_cm-1_per_GPa": 6.7, "kinetic_energy_and_motion": "H 87%; bends H₂PO₄ groups"}, {"frequency_cm-1": 1261, "symmetry": "B2", "allowed_in": "Raman and infrared", "gruneisen_parameter": 0.22, "slope_cm-1_per_GPa": 11.0, "kinetic_energy_and_motion": "H 83%; bends H₂PO₄ groups"}, {"frequency_cm-1": 1276, "symmetry": "A1", "allowed_in": "Raman and infrared", "gruneisen_parameter": 0.16, "slope_cm-1_per_GPa": 8.0, "kinetic_energy_and_motion": "H 83%; bends H₂PO₄ groups"}, {"frequency_cm-1": 1306, "symmetry": "B1", "allowed_in": "Raman and infrared", "gruneisen_parameter": 0.16, "slope_cm-1_per_GPa": 8.5, "kinetic_energy_and_motion": "H 68%, O 17%, P 15%; bends H₂PO₄ groups"}, {"frequency_cm-1": 2296, "symmetry": "A1", "allowed_in": "Raman and infrared", "gruneisen_parameter": -0.22, "slope_cm-1_per_GPa": -20.1, "kinetic_energy_and_motion": "H 92%; stretches H–F"}, {"frequency_cm-1": 2318, "symmetry": "A2", "allowed_in": "Raman", "gruneisen_parameter": -0.19, "slope_cm-1_per_GPa": -17.0, "kinetic_energy_and_motion": "H 92%; stretches H–F"}, {"frequency_cm-1": 2327, "symmetry": "B2", "allowed_in": "Raman and infrared", "gruneisen_parameter": -0.18, "slope_cm-1_per_GPa": -16.6, "kinetic_energy_and_motion": "H 92%; stretches H–F"}, {"frequency_cm-1": 2350, "symmetry": "B1", "allowed_in": "Raman and infrared", "gruneisen_parameter": -0.23, "slope_cm-1_per_GPa": -21.0, "kinetic_energy_and_motion": "H 93%; stretches H–F"}, {"frequency_cm-1": 2607, "symmetry": "A1", "allowed_in": "Raman and infrared", "gruneisen_parameter": -0.61, "slope_cm-1_per_GPa": -62.3, "kinetic_energy_and_motion": "H 93%; stretches O–H"}, {"frequency_cm-1": 2607, "symmetry": "B1", "allowed_in": "Raman and infrared", "gruneisen_parameter": -0.61, "slope_cm-1_per_GPa": -62.5, "kinetic_energy_and_motion": "H 93%; stretches O–H"}, {"frequency_cm-1": 2680, "symmetry": "B2", "allowed_in": "Raman and infrared", "gruneisen_parameter": -0.61, "slope_cm-1_per_GPa": -64.8, "kinetic_energy_and_motion": "H 92%; stretches O–H"}, {"frequency_cm-1": 2683, "symmetry": "A2", "allowed_in": "Raman", "gruneisen_parameter": -0.61, "slope_cm-1_per_GPa": -64.7, "kinetic_energy_and_motion": "H 92%; stretches O–H"}, {"frequency_cm-1": 2762, "symmetry": "A1", "allowed_in": "Raman and infrared", "gruneisen_parameter": -0.45, "slope_cm-1_per_GPa": -49.2, "kinetic_energy_and_motion": "H 92%; stretches O–H"}, {"frequency_cm-1": 2774, "symmetry": "B1", "allowed_in": "Raman and infrared", "gruneisen_parameter": -0.43, "slope_cm-1_per_GPa": -47.1, "kinetic_energy_and_motion": "H 92%; stretches O–H"}, {"frequency_cm-1": 2833, "symmetry": "B2", "allowed_in": "Raman and infrared", "gruneisen_parameter": -0.35, "slope_cm-1_per_GPa": -38.9, "kinetic_energy_and_motion": "H 93%; stretches O–H"}, {"frequency_cm-1": 2853, "symmetry": "A2", "allowed_in": "Raman", "gruneisen_parameter": -0.31, "slope_cm-1_per_GPa": -35.4, "kinetic_energy_and_motion": "H 93%; stretches O–H"}], "bulk_modulus_GPa": 25, "percent_change_of_axes_for_1_percent_of_volume": {"a": 0.26, "b": 0.19, "c": 0.55}}, "ground_state": {"method": "r²SCAN", "program": "dft", "energy_above_hull_meV_per_atom": 0, "magnetic_order": "none"}, "notes_on_the_results": {"notes": ["In its harmonic spectrum, by frozen waves, a mode at Γ or on the zone's boundary is too soft, beside the calculation's noise, to be sure of its frequency or that it's real."]}, "run_times": {"this_property": ["r²SCAN relaxation in a fixed cell, 8 runs (40 atoms, 72 k-points): from 31 s (4 steps) to 64 s (8 steps) on 16 vCPUs (AMD EPYC), summing to 5.7 min.", "r²SCAN DFPT Γ-point phonons with their ground state, 3 runs (40 atoms, 24 k-points): 87 s to 3.9 min each on 16 vCPUs, summing to 7.0 min.", "Together these used 3.4 vCPU-hours."]}}